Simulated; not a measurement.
{"formula": "KAuCl4", "space_group": "P2_1/c", "property": "effective masses", "method": {"name": "r²SCAN+rVV10 without spin–orbit coupling or phonons, as the bare bands' conductivity masses, averaged over each edge's carriers at 300 K", "program": "The DFT code and BoltzTraP2 26.3.1"}, "notes": ["A carrier's mass is the harmonic mean over directions.", "The distance to the next band is the least at one k-point, among the states within 0.1 eV of the edge.", "Spin–orbit coupling on its heavy atoms can change the masses markedly.", "The remaining notes are on the crystal's structure and ground state.", "In our tests on compounds of Rh, Ir, Pd, Pt or Au with oxygen or a halogen, the gap in r²SCAN+rVV10 was typically 30 to 50% narrower than HSE06's, which may itself be too wide."], "caution": "Some of these results are doubtful; see the notes after them.", "structure": {"cell": {"a": 8.537, "b": 6.308, "c": 12.076, "beta": 96.08}, "sites": [["K", "4e", 0.2085, 0.0504, 0.6816], ["Au", "2a", 0, 0, 0], ["Au", "2b", 0.5, 0, 0], ["Cl", "4e", 0.0995, 0.5494, 0.6831], ["Cl", "4e", 0.1334, 0.7035, 0.9512], ["Cl", "4e", 0.3275, 0.2415, 0.4287], ["Cl", "4e", 0.4921, 0.6587, 0.3281]], "relaxed_in": "r²SCAN+rVV10", "starting_structure": "a measured one from the Crystallography Open Database"}, "values": {"electron_mass_mₑ": 1.1, "electron_masses_by_direction_mₑ": {"along b": 0.78, "at 4° from the normal to the ab plane": 1.1, "at 4° from a": 1.6}, "electron_density_of_states_mass_mₑ": 1.1, "effective_density_of_conduction_states_at_300_K_per_cm3": 2.8e+19, "conduction_bottom_at": "Γ", "distance_to_the_next_conduction_band_eV": 0.26, "hole_mass_mₑ": 4.2, "hole_masses_by_direction_mₑ": {"at 2° from c": 2.1, "along b": 5.5, "at 2° from the normal to the bc plane": 21}, "hole_density_of_states_mass_mₑ": 4.7, "effective_density_of_valence_states_at_300_K_per_cm3": 2.5e+20, "valence_top_at": "Γ", "distance_to_the_next_valence_band_eV": 0.0}, "ground_state": {"method": "r²SCAN+rVV10", "program": "dft", "energy_above_hull_meV_per_atom": 0, "magnetic_order": "none"}, "notes_on_the_results": {"on_the_method": {"known_error": "We have no test on bands as narrow as its holes', whose masses depend strongly on the functional, and whose real carriers often hop as small polarons."}}, "run_times": {"this_property": ["r²SCAN+rVV10 single point with band energies, 6 runs (24 atoms, 18 k-points): from 11 s (bands at 17 k-points) to 69 s (bands at 320 k-points) on 16 vCPUs (AMD EPYC), summing to 4.0 min.", "BoltzTraP2, band interpolation and Boltzmann transport (24 atoms, 10 bands, 492 irreducible k-points): 12 s on 4 vCPUs (AMD EPYC).", "Together these used 65 vCPU-minutes."]}}